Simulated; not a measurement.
{"formula": "FeP4", "space_group": "C2/c", "property": "lattice thermal conductivity", "of": {"temperature_K": 300}, "method": {"name": "the phonons' Boltzmann equation with three-phonon, four-phonon and isotope scattering, and wave-like tunnelling between branches, on forces from r²SCAN", "program": "The DFT code, phono3py 4.13 and FourPhonon 1.3, with our own scripts for the force constants", "known_error": "In our test of r²SCAN near 300 K on 44 crystals that are bonded in three dimensions, it lay typically 13% above single crystals' measured values and 50% above polycrystals', and one in ten was off by a factor of 2."}, "notes": ["The conductivity is a mean over directions, for the perfect lattice as it is at 0 K, whether or not that survives to this temperature.", "The force constants were fitted to the forces in 70 randomly displaced supercells, with Born charges found by perturbation theory with r²SCAN.", "The strongest bonds set the cubic forces' share, which says little of a loosely held atom.", "The carriers' medians are weighted by the heat that each mode carries, and that of the free path needn't be the product of the other two. These medians follow whichever modes still carry the heat, so more scattering can raise them.", "Branches are counted from the lowest at each wavevector.", "The phonons' mesh has 270 wavevectors, and a listed mode's share of the heat is that of all its equivalent wavevectors together. The modes nearest Γ also stand for the longer waves that the mesh misses, so their shares, and those of the lowest frequencies, depend on the mesh.", "Tunnelling between branches is in the conductivity, and is left out of the shares of the heat and of the medians.", "The grains' walls are taken to scatter every phonon. The values by axis within one grain include tunnelling.", "An element's sites are numbered in the order in which the structure lists them.", "Wavevectors q are in the reciprocal axes of the conventional cell.", "The remaining notes are on the crystal's structure and ground state.", "The gap in r²SCAN is typically 20 to 30% too narrow, by our tests."], "values": {"conductivity_W_per_m_K": 49, "conductivity_by_axis_W_per_m_K": {"a": 58, "b": 48, "c": 43}, "isotopically_pure_conductivity_W_per_m_K": 50, "conductivity_in_100_nm_grains_W_per_m_K": 22, "conductivity_by_axis_within_one_100_nm_grain_W_per_m_K": {"a": 26, "b": 21, "c": 20}, "frequency_below_which_heat_is_carried_in_100_nm_grains_cm-1": {"50%": 165, "90%": 281}, "percent_of_heat_by_the_lowest_three_branches_in_100_nm_grains": 41, "lattice_thermal_diffusivity_mm2_per_s": 22, "isochoric_heat_capacity_MJ_per_m3_K": 2.28, "heat_carriers": {"median_free_path_nm": 120, "median_speed_km_per_s": 4.6, "median_lifetime_ps": 24, "percent_of_heat_capacity_that_carries_half_the_heat": 2.1}, "frequency_below_which_heat_is_carried_cm-1": {"50%": 128, "90%": 241}, "percent_of_heat_by_frequency_cm-1": {"0 to 50": 10, "50 to 100": 25, "100 to 150": 27, "150 to 200": 20, "200 to 250": 9, "250 to 300": 5, "over 300": 4}, "percent_of_heat_by_branch": {"1": 29, "2": 17, "3": 14, "4": 9, "5": 6, "6": 3, "7 to 60": 22}, "modes_that_carry_the_most_heat": [{"branch": 1, "at": "q = (1/9, 1/5, 0)", "equivalent_wavevectors": 4, "frequency_cm-1": 47, "speed_km_per_s": 4.8, "lifetime_ps": 200, "percent_of_heat": 2.8}, {"branch": 1, "at": "q = (0, 1/5, 0)", "equivalent_wavevectors": 2, "frequency_cm-1": 29, "speed_km_per_s": 4.6, "lifetime_ps": 420, "percent_of_heat": 2.5}, {"branch": 1, "at": "q = (0, 0, 1/3)", "equivalent_wavevectors": 2, "frequency_cm-1": 47, "speed_km_per_s": 4.7, "lifetime_ps": 160, "percent_of_heat": 1.9}, {"branch": 1, "at": "q = (1/9, 0, 0)", "equivalent_wavevectors": 2, "frequency_cm-1": 38, "speed_km_per_s": 5.2, "lifetime_ps": 180, "percent_of_heat": 1.7}, {"branch": 2, "at": "q = (1/9, 1/5, 0)", "equivalent_wavevectors": 4, "frequency_cm-1": 54, "speed_km_per_s": 5.5, "lifetime_ps": 91, "percent_of_heat": 1.7}, {"branch": 2, "at": "q = (0, 0, 1/3)", "equivalent_wavevectors": 2, "frequency_cm-1": 51, "speed_km_per_s": 4.8, "lifetime_ps": 130, "percent_of_heat": 1.6}, {"branch": 3, "at": "q = (0, 1/5, 0)", "equivalent_wavevectors": 2, "frequency_cm-1": 55, "speed_km_per_s": 8.4, "lifetime_ps": 73, "percent_of_heat": 1.5}, {"branch": 1, "at": "q = (1/9, 1/5, 1/3)", "equivalent_wavevectors": 4, "frequency_cm-1": 70, "speed_km_per_s": 5.0, "lifetime_ps": 92, "percent_of_heat": 1.5}], "heat_capacity_weighted_anharmonic_linewidth_percent_of_frequency": 0.17, "cubic_forces_at_classical_thermal_displacements_percent_of_harmonic": 11, "four_phonon_percent_of_heat_carrying_phonons_scattering": 3, "tunnelling_percent_of_conductivity": 1}, "structure": {"cell": {"a": 5.044, "b": 10.38, "c": 11.067, "beta": 91.23}, "sites": [["Fe", "4c", 0.25, 0.25, 0], ["Fe", "4e", 0, 0.576, 0.25], ["P", "8f", 0.0395, 0.407, 0.5498], ["P", "8f", 0.0605, 0.1032, 0.5241], ["P", "8f", 0.2009, 0.0721, 0.7161], ["P", "8f", 0.201, 0.2326, 0.2075]], "relaxed_in": "r²SCAN", "starting_structure": "a measured one from the Crystallography Open Database"}, "ground_state": {"method": "r²SCAN", "program": "dft", "energy_above_hull_meV_per_atom": 0, "magnetic_order": "none"}, "notes_on_the_results": {"notes": ["The conductivity would be 4% higher without four-phonon scattering, and unchanged in the relaxation-time approximation.", "Our own correction for the longest sound waves, which phono3py's mesh samples poorly, gives 11% of the conductivity.", "By the fitted force constants, the lowest optical mode at Γ is 128 cm⁻¹, moving the atoms mostly along a, with 70% of its kinetic energy on P (34% on P2 and 33% on P1) and 30% on Fe (30% on Fe1); and the lowest mode of the waves that double the cell, at q = (0, 0, 1/2), is 69 cm⁻¹, with 70% of its kinetic energy on P (19% on P4 and 18% on P3) and 30% on Fe (16% on Fe2 and 15% on Fe1). A mode can be low because its atoms are heavy, so these shares needn't show which atom is held most loosely.", "A separate calculation of its harmonic spectrum, by frozen waves, found no imaginary mode at its own wavevectors."]}, "run_times": {"this_property": ["Drawing of randomly displaced supercells: 2 s on 4 vCPUs (AMD EPYC).", "r²SCAN single point, 52 runs: from 18 s (60 atoms, 2×2×2 k-mesh) to 6.4 min (100 atoms, 2×2×2 k-mesh) on 4 vCPUs, summing to 63 min.", "r²SCAN single point, 15 runs: from 8 s (80 atoms, 6 k-points) to 41 s (100 atoms, 2×2×2 k-mesh) on 16 vCPUs, summing to 4.7 min.", "r²SCAN single point, 7 runs (100 atoms): from 3 s (2×2×2 k-mesh) to 4 s (8 k-points) on one H100 GPU, summing to 23 s.", "r²SCAN DFPT permittivity and Born charges with their ground state (20 atoms, 80 k-points, further k-points of its own for the field's response): 1.9 min on 16 vCPUs (Intel Xeon).", "phono3py and FourPhonon, phonon Boltzmann transport with three-phonon scattering and randomly sampled four-phonon processes, after a fit of force constants to given forces (20 atoms, 270 three-phonon q-points): 4.2 min on 16 vCPUs (AMD EPYC).", "Together these used 7.1 vCPU-hours and 23 s of an H100."]}}